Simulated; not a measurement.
{"formula": "C17H11Cl2N3O", "space_group": "P-1", "property": "refractive index and optical absorption", "method": {"name": "r²SCAN+rVV10 by independent particles, moved to HSE06's gap, without excitons, local fields, phonons or spin–orbit coupling", "program": "dft", "known_error": "In our tests on three crystals of molecules or rare-gas atoms the refractive index was 6 to 9% too high, partly because their relaxed cells are denser than the measured ones."}, "notes": ["Local fields, which are strong in a molecule or a molecular ion, would lower the index most along its bonds, and can halve the birefringence, though they hardly changed a carbonate's.", "The onsets rest on HSE06's gap, which is too narrow in such crystals, and leave out excitons, which lower a real edge and so take back much of that error, or reverse it. In our two tests, that gap lay 0.3 and 0.4 eV above the measured edge of absorption.", "Coordinates of k are in the reciprocal axes of the conventional cell.", "The remaining notes are on the crystal's structure and ground state.", "In a crystal of molecules, the gap in r²SCAN+rVV10 was typically 35 to 45% narrower than by G₀W₀ in our tests."], "values": {"refractive_index_at_long_wavelengths": 1.87, "electronic_permittivity": 3.53, "refractive_index_at_589_nm": 1.97, "refractive_index_at_589_nm_by_polarisation": {"at 45° from a": 1.68, "at 20° from b": 1.88, "at 44° from c": 2.37}, "birefringence_at_long_wavelengths": 0.499, "birefringence_at_589_nm": 0.692, "abbe_number": 8.4, "onset_of_direct_absorption_at_1_per_μm_eV": 3.19, "onset_above_band_gap_eV": 0.08, "onset_of_direct_absorption_at_10_per_μm_eV": 3.21, "direct_absorption_at_589_nm_per_μm": 0, "efficiency_of_an_ideal_solar_cell_0.5_μm_thick_by_direct_absorption_percent": 2.8}, "structure": {"cell": {"a": 5.466, "b": 11.432, "c": 12.229, "alpha": 77.45, "beta": 91.52, "gamma": 88.16}, "sites": [["C", "2i", 0.0375, 0.1788, 0.2836], ["C", "2i", 0.1088, 0.4798, 0.1736], ["C", "2i", 0.1324, 0.6944, 0.5309], ["C", "2i", 0.1227, 0.8732, 0.6236], ["C", "2i", 0.2028, 0.1068, 0.2471], ["C", "2i", 0.1909, 0.6321, 0.8111], ["C", "2i", 0.241, 0.6333, 0.4572], ["C", "2i", 0.2377, 0.7967, 0.5539], ["C", "2i", 0.282, 0.924, 0.9401], ["C", "2i", 0.3052, 0.2265, 0.057], ["C", "2i", 0.3397, 0.831, 0.0318], ["C", "2i", 0.3574, 0.1331, 0.1512], ["C", "2i", 0.4334, 0.2251, 0.5698], ["C", "2i", 0.459, 0.6732, 0.409], ["C", "2i", 0.4352, 0.9423, 0.8501], ["C", "2i", 0.455, 0.8358, 0.5026], ["C", "2i", 0.4545, 0.2444, 0.9658], ["H", "2i", 0.0377, 0.3368, 0.4316], ["H", "2i", 0.1593, 0.5549, 0.4375], ["H", "2i", 0.1226, 0.9828, 0.9391], ["H", "2i", 0.1443, 0.2851, 0.0523], ["H", "2i", 0.2168, 0.5585, 0.1534], ["H", "2i", 0.2194, 0.0158, 0.2976], ["H", "2i", 0.2645, 0.1943, 0.6084], ["H", "2i", 0.3709, 0.6687, 0.8113], ["H", "2i", 0.3923, 0.0153, 0.7786], ["H", "2i", 0.4085, 0.3161, 0.894], ["H", "2i", 0.4602, 0.0861, 0.4797], ["O", "2i", 0.1612, 0.9807, 0.6057], ["N", "2i", 0.0114, 0.303, 0.2356], ["N", "2i", 0.1351, 0.5198, 0.8517], ["N", "2i", 0.207, 0.3751, 0.2265], ["Cl", "2i", 0.1555, 0.81, 0.1477], ["Cl", "2i", 0.3967, 0.4051, 0.6787]], "relaxed_in": "r²SCAN+rVV10", "starting_structure": "a measured one from the Crystallography Open Database"}, "ground_state": {"method": "r²SCAN+rVV10", "program": "dft", "energy_above_hull_meV_per_atom": 354, "magnetic_order": "none"}, "notes_on_the_results": {"notes": ["Every transition is moved up by 0.71 eV, which makes the least direct gap 3.19 eV, as in HSE06. The band gap in HSE06 is 3.11 eV, and without phonons nothing is absorbed between the two.", "The transition across r²SCAN+rVV10's least direct gap, at the zone-boundary point k = (0.5, 0, 0), is allowed: its Kane energy 2|p|²/m is 1.76 eV, as a mean over polarisations.", "Some polarisation reaches 1 per μm at 3.19 eV, and at 3.45 eV all of them do, a spread of 0.26 eV. The first polarisation lies at 43° from a and the last at 17° from b, 86° apart.", "Up to 10 eV, the mean ε₂, smoothed by 0.1 eV, has peaks of 6.1 at 3.4 eV and 3.1 at 5.8 eV.", "The mean indices, the absorption, its onsets and the efficiency are from n and k averaged over the three principal polarisations, whose permittivities are the eigenvalues of the complex tensor. The electronic permittivity is the mean of those eigenvalues in the static limit, and so needn't be the mean index squared.", "Sunlight (AM1.5G) offers 1.3 mA/cm² above the band gap of 3.11 eV, of which a film 500 nm thick on a mirror, with no reflection at its front, absorbs 1.1 by direct transitions. With only the radiative loss of a perfect absorber with that gap, a film's efficiency would be 2.8%.", "The remaining notes are on the crystal's structure and ground state.", "Its volume ends 8% smaller than in the measured structure from which it began. The calculation leaves out thermal and zero-point expansion."]}, "run_times": {"this_property": ["HSE06 single point with band energies (68 atoms, 12 k-points, bands at 4 k-points): 53 s on 32 vCPUs (Intel Xeon).", "r²SCAN+rVV10 single point with independent-particle optics (68 atoms, 24 k-points, 12-point k-mesh for the optics, 288 bands, k·p interpolation between the k-points): 66 s on 16 vCPUs (Intel Xeon).", "r²SCAN+rVV10 single point with independent-particle optics (68 atoms, 24 k-points, 1 k-point for the optics, 90 empty bands): 54 s on 16 vCPUs (Intel Xeon).", "Together these used 60 vCPU-minutes."]}}